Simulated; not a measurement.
{"formula": "Al(OH)3", "space_group": "P2_12_12_1", "property": "infrared spectrum", "method": {"name": "r²SCAN, from the harmonic vibrations at Γ and the Born charges", "program": "dft", "known_error": "In our tests of r²SCAN on 200 measured infrared and Raman lines of 41 crystals, half of the frequencies were within 1.6% and nine in ten within 7%, soft ones worst, but no intensity was compared with a measurement."}, "notes": ["By symmetry, the optical modes are 21A, seen in Raman spectra alone; and 20B1 + 20B2 + 20B3, seen in both Raman and infrared spectra.", "Only a few kinds of bond are examined in naming a mode's motion, so it may also stretch others.", "The lines are at their harmonic, transverse frequencies. Stability away from Γ wasn't calculated. Intensities are areas, averaged over directions and for a mole of the formula as it's written. A relative one has the largest as 100, and is null where symmetry forbids the line. Brackets give the direction of the field that is absorbed. Only the main shares of the kinetic energy are given.", "Harmonic stretches of bonds to H lie several per cent above the real ones.", "The remaining notes are on the crystal's structure and ground state.", "The gap in r²SCAN is typically 20 to 30% too narrow, by our tests."], "values": {"infrared_active_lines": 60, "strongest_line_cm-1": 3225, "its_intensity_km_per_mol": 1101, "total_intensity_km_per_mol": 6496, "highest_polar_longitudinal_frequency_cm-1": 3614, "lines": [{"frequency_cm-1": 167, "symmetry": "B1 (∥ c)", "relative_intensity": 0, "raman_active": true, "kinetic_energy": "O 57%, Al 41%", "motion": "shifts OH groups"}, {"frequency_cm-1": 183, "symmetry": "A", "relative_intensity": null, "raman_active": true, "kinetic_energy": "O 54%, Al 44%", "motion": "shifts OH groups"}, {"frequency_cm-1": 212, "symmetry": "B1 (∥ c)", "relative_intensity": 2, "raman_active": true, "kinetic_energy": "O 88%", "motion": "shifts OH groups"}, {"frequency_cm-1": 247, "symmetry": "A", "relative_intensity": null, "raman_active": true, "kinetic_energy": "O 82%", "motion": "shifts OH groups"}, {"frequency_cm-1": 253, "symmetry": "B3 (∥ a)", "relative_intensity": 0, "raman_active": true, "kinetic_energy": "O 67%, Al 26%", "motion": "shifts OH groups"}, {"frequency_cm-1": 258, "symmetry": "B2 (∥ b)", "relative_intensity": 0, "raman_active": true, "kinetic_energy": "O 82%", "motion": "shifts OH groups"}, {"frequency_cm-1": 288, "symmetry": "A", "relative_intensity": null, "raman_active": true, "kinetic_energy": "O 81%", "motion": "shifts OH groups"}, {"frequency_cm-1": 291, "symmetry": "A", "relative_intensity": null, "raman_active": true, "kinetic_energy": "Al 74%, O 24%"}, {"frequency_cm-1": 298, "symmetry": "B3 (∥ a)", "relative_intensity": 6, "raman_active": true, "kinetic_energy": "O 88%", "motion": "shifts OH groups"}, {"frequency_cm-1": 305, "symmetry": "A", "relative_intensity": null, "raman_active": true, "kinetic_energy": "O 88%", "motion": "shifts OH groups"}, {"frequency_cm-1": 309, "symmetry": "B3 (∥ a)", "relative_intensity": 2, "raman_active": true, "kinetic_energy": "O 83%", "motion": "shifts OH groups"}, {"frequency_cm-1": 315, "symmetry": "B2 (∥ b)", "relative_intensity": 0, "raman_active": true, "kinetic_energy": "O 73%, Al 21%", "motion": "shifts OH groups"}, {"frequency_cm-1": 327, "symmetry": "B2 (∥ b)", "relative_intensity": 2, "raman_active": true, "kinetic_energy": "Al 50%, O 43%"}, {"frequency_cm-1": 336, "symmetry": "A", "relative_intensity": null, "raman_active": true, "kinetic_energy": "O 91%", "motion": "shifts OH groups"}, {"frequency_cm-1": 338, "symmetry": "B1 (∥ c)", "relative_intensity": 0, "raman_active": true, "kinetic_energy": "Al 76%, O 20%"}, {"frequency_cm-1": 342, "symmetry": "B3 (∥ a)", "relative_intensity": 0, "raman_active": true, "kinetic_energy": "O 92%", "motion": "shifts OH groups"}, {"frequency_cm-1": 344, "symmetry": "B2 (∥ b)", "relative_intensity": 0, "raman_active": true, "kinetic_energy": "O 88%", "motion": "shifts OH groups"}, {"frequency_cm-1": 363, "symmetry": "B1 (∥ c)", "relative_intensity": 9, "raman_active": true, "kinetic_energy": "O 85%", "motion": "shifts OH groups"}, {"frequency_cm-1": 368, "symmetry": "B3 (∥ a)", "relative_intensity": 9, "raman_active": true, "kinetic_energy": "Al 63%, O 31%"}, {"frequency_cm-1": 371, "symmetry": "A", "relative_intensity": null, "raman_active": true, "kinetic_energy": "Al 54%, O 42%"}, {"frequency_cm-1": 384, "symmetry": "B2 (∥ b)", "relative_intensity": 15, "raman_active": true, "kinetic_energy": "O 65%, Al 26%", "motion": "shifts OH groups"}, {"frequency_cm-1": 388, "symmetry": "B1 (∥ c)", "relative_intensity": 6, "raman_active": true, "kinetic_energy": "O 61%, Al 34%", "motion": "shifts OH groups"}, {"frequency_cm-1": 398, "symmetry": "B3 (∥ a)", "relative_intensity": 0, "raman_active": true, "kinetic_energy": "O 80%", "motion": "shifts OH groups"}, {"frequency_cm-1": 418, "symmetry": "B1 (∥ c)", "relative_intensity": 6, "raman_active": true, "kinetic_energy": "O 71%, Al 21%", "motion": "shifts OH groups"}, {"frequency_cm-1": 427, "symmetry": "A", "relative_intensity": null, "raman_active": true, "kinetic_energy": "O 75%, Al 20%", "motion": "shifts OH groups"}, {"frequency_cm-1": 455, "symmetry": "B2 (∥ b)", "relative_intensity": 3, "raman_active": true, "kinetic_energy": "O 91%", "motion": "shifts OH groups"}, {"frequency_cm-1": 458, "symmetry": "A", "relative_intensity": null, "raman_active": true, "kinetic_energy": "O 88%", "motion": "shifts OH groups"}, {"frequency_cm-1": 459, "symmetry": "B3 (∥ a)", "relative_intensity": 0, "raman_active": true, "kinetic_energy": "O 97%", "motion": "shifts OH groups"}, {"frequency_cm-1": 471, "symmetry": "B2 (∥ b)", "relative_intensity": 0, "raman_active": true, "kinetic_energy": "O 83%", "motion": "shifts OH groups"}, {"frequency_cm-1": 481, "symmetry": "B1 (∥ c)", "relative_intensity": 2, "raman_active": true, "kinetic_energy": "O 94%", "motion": "shifts OH groups"}, {"frequency_cm-1": 493, "symmetry": "B3 (∥ a)", "relative_intensity": 21, "raman_active": true, "kinetic_energy": "Al 62%, O 35%", "motion": "stretches Al–O"}, {"frequency_cm-1": 506, "symmetry": "A", "relative_intensity": null, "raman_active": true, "kinetic_energy": "O 63%, Al 30%", "motion": "shifts OH groups"}, {"frequency_cm-1": 520, "symmetry": "B2 (∥ b)", "relative_intensity": 6, "raman_active": true, "kinetic_energy": "O 45%, Al 37%, H 18%", "motion": "stretches Al–O"}, {"frequency_cm-1": 534, "symmetry": "B1 (∥ c)", "relative_intensity": 3, "raman_active": true, "kinetic_energy": "O 72%, Al 23%", "motion": "shifts OH groups"}, {"frequency_cm-1": 551, "symmetry": "B3 (∥ a)", "relative_intensity": 2, "raman_active": true, "kinetic_energy": "Al 54%, O 39%", "motion": "stretches Al–O"}, {"frequency_cm-1": 560, "symmetry": "B2 (∥ b)", "relative_intensity": 0, "raman_active": true, "kinetic_energy": "Al 41%, O 38%, H 21%", "motion": "stretches Al–O"}, {"frequency_cm-1": 576, "symmetry": "B3 (∥ a)", "relative_intensity": 1, "raman_active": true, "kinetic_energy": "O 89%", "motion": "shifts OH groups"}, {"frequency_cm-1": 576, "symmetry": "B1 (∥ c)", "relative_intensity": 2, "raman_active": true, "kinetic_energy": "O 64%, Al 32%", "motion": "shifts OH groups"}, {"frequency_cm-1": 578, "symmetry": "B2 (∥ b)", "relative_intensity": 12, "raman_active": true, "kinetic_energy": "O 65%, Al 21%", "motion": "shifts OH groups"}, {"frequency_cm-1": 586, "symmetry": "A", "relative_intensity": null, "raman_active": true, "kinetic_energy": "O 76%, Al 21%", "motion": "shifts OH groups"}, {"frequency_cm-1": 609, "symmetry": "B1 (∥ c)", "relative_intensity": 18, "raman_active": true, "kinetic_energy": "O 79%, Al 18%", "motion": "shifts OH groups"}, {"frequency_cm-1": 610, "symmetry": "B1 (∥ c)", "relative_intensity": 0, "raman_active": true, "kinetic_energy": "O 93%", "motion": "shifts OH groups"}, {"frequency_cm-1": 613, "symmetry": "A", "relative_intensity": null, "raman_active": true, "kinetic_energy": "O 79%, Al 18%", "motion": "shifts OH groups"}, {"frequency_cm-1": 613, "symmetry": "B3 (∥ a)", "relative_intensity": 8, "raman_active": true, "kinetic_energy": "O 77%, Al 19%", "motion": "shifts OH groups"}, {"frequency_cm-1": 621, "symmetry": "A", "relative_intensity": null, "raman_active": true, "kinetic_energy": "H 82%, O 17%", "motion": "turns OH groups"}, {"frequency_cm-1": 658, "symmetry": "B2 (∥ b)", "relative_intensity": 4, "raman_active": true, "kinetic_energy": "O 69%, H 26%", "motion": "shifts OH groups"}, {"frequency_cm-1": 667, "symmetry": "B2 (∥ b)", "relative_intensity": 9, "raman_active": true, "kinetic_energy": "O 49%, H 36%, Al 15%", "motion": "stretches Al–O"}, {"frequency_cm-1": 713, "symmetry": "B3 (∥ a)", "relative_intensity": 5, "raman_active": true, "kinetic_energy": "H 87%", "motion": "turns OH groups"}, {"frequency_cm-1": 738, "symmetry": "B3 (∥ a)", "relative_intensity": 17, "raman_active": true, "kinetic_energy": "H 88%", "motion": "turns OH groups"}, {"frequency_cm-1": 747, "symmetry": "B1 (∥ c)", "relative_intensity": 0, "raman_active": true, "kinetic_energy": "H 92%", "motion": "turns OH groups"}, {"frequency_cm-1": 817, "symmetry": "B2 (∥ b)", "relative_intensity": 7, "raman_active": true, "kinetic_energy": "H 73%", "motion": "turns OH groups"}, {"frequency_cm-1": 863, "symmetry": "A", "relative_intensity": null, "raman_active": true, "kinetic_energy": "H 95%", "motion": "turns OH groups"}, {"frequency_cm-1": 903, "symmetry": "B1 (∥ c)", "relative_intensity": 24, "raman_active": true, "kinetic_energy": "H 92%", "motion": "turns OH groups"}, {"frequency_cm-1": 918, "symmetry": "A", "relative_intensity": null, "raman_active": true, "kinetic_energy": "H 93%", "motion": "turns OH groups"}, {"frequency_cm-1": 952, "symmetry": "B1 (∥ c)", "relative_intensity": 4, "raman_active": true, "kinetic_energy": "H 92%", "motion": "turns OH groups"}, {"frequency_cm-1": 1041, "symmetry": "B2 (∥ b)", "relative_intensity": 3, "raman_active": true, "kinetic_energy": "H 92%", "motion": "turns OH groups"}, {"frequency_cm-1": 1133, "symmetry": "B3 (∥ a)", "relative_intensity": 0, "raman_active": true, "kinetic_energy": "H 95%", "motion": "turns OH groups"}, {"frequency_cm-1": 1153, "symmetry": "B1 (∥ c)", "relative_intensity": 13, "raman_active": true, "kinetic_energy": "H 93%", "motion": "turns OH groups"}, {"frequency_cm-1": 1157, "symmetry": "A", "relative_intensity": null, "raman_active": true, "kinetic_energy": "H 97%", "motion": "turns OH groups"}, {"frequency_cm-1": 1158, "symmetry": "B2 (∥ b)", "relative_intensity": 0, "raman_active": true, "kinetic_energy": "H 97%", "motion": "turns OH groups"}, {"frequency_cm-1": 1176, "symmetry": "B3 (∥ a)", "relative_intensity": 0, "raman_active": true, "kinetic_energy": "H 92%", "motion": "turns OH groups"}, {"frequency_cm-1": 1214, "symmetry": "B2 (∥ b)", "relative_intensity": 3, "raman_active": true, "kinetic_energy": "H 97%", "motion": "turns OH groups"}, {"frequency_cm-1": 1224, "symmetry": "A", "relative_intensity": null, "raman_active": true, "kinetic_energy": "H 95%", "motion": "turns OH groups"}, {"frequency_cm-1": 1245, "symmetry": "B1 (∥ c)", "relative_intensity": 0, "raman_active": true, "kinetic_energy": "H 95%", "motion": "turns OH groups"}, {"frequency_cm-1": 1262, "symmetry": "B2 (∥ b)", "relative_intensity": 14, "raman_active": true, "kinetic_energy": "H 94%", "motion": "turns OH groups"}, {"frequency_cm-1": 1263, "symmetry": "B1 (∥ c)", "relative_intensity": 3, "raman_active": true, "kinetic_energy": "H 94%", "motion": "turns OH groups"}, {"frequency_cm-1": 1273, "symmetry": "B3 (∥ a)", "relative_intensity": 17, "raman_active": true, "kinetic_energy": "H 93%", "motion": "turns OH groups"}, {"frequency_cm-1": 1277, "symmetry": "B3 (∥ a)", "relative_intensity": 3, "raman_active": true, "kinetic_energy": "H 95%", "motion": "turns OH groups"}, {"frequency_cm-1": 1292, "symmetry": "A", "relative_intensity": null, "raman_active": true, "kinetic_energy": "H 94%", "motion": "turns OH groups"}, {"frequency_cm-1": 3225, "symmetry": "B1 (∥ c)", "relative_intensity": 100, "raman_active": true, "kinetic_energy": "H 94%", "motion": "stretches O–H"}, {"frequency_cm-1": 3226, "symmetry": "A", "relative_intensity": null, "raman_active": true, "kinetic_energy": "H 94%", "motion": "stretches O–H"}, {"frequency_cm-1": 3308, "symmetry": "B3 (∥ a)", "relative_intensity": 53, "raman_active": true, "kinetic_energy": "H 94%", "motion": "stretches O–H"}, {"frequency_cm-1": 3312, "symmetry": "B2 (∥ b)", "relative_intensity": 0, "raman_active": true, "kinetic_energy": "H 94%", "motion": "stretches O–H"}, {"frequency_cm-1": 3316, "symmetry": "B2 (∥ b)", "relative_intensity": 61, "raman_active": true, "kinetic_energy": "H 94%", "motion": "stretches O–H"}, {"frequency_cm-1": 3378, "symmetry": "B3 (∥ a)", "relative_intensity": 0, "raman_active": true, "kinetic_energy": "H 94%", "motion": "stretches O–H"}, {"frequency_cm-1": 3381, "symmetry": "A", "relative_intensity": null, "raman_active": true, "kinetic_energy": "H 94%", "motion": "stretches O–H"}, {"frequency_cm-1": 3386, "symmetry": "B1 (∥ c)", "relative_intensity": 38, "raman_active": true, "kinetic_energy": "H 94%", "motion": "stretches O–H"}, {"frequency_cm-1": 3521, "symmetry": "A", "relative_intensity": null, "raman_active": true, "kinetic_energy": "H 94%", "motion": "stretches O–H"}, {"frequency_cm-1": 3521, "symmetry": "B2 (∥ b)", "relative_intensity": 54, "raman_active": true, "kinetic_energy": "H 94%", "motion": "stretches O–H"}, {"frequency_cm-1": 3603, "symmetry": "B1 (∥ c)", "relative_intensity": 0, "raman_active": true, "kinetic_energy": "H 94%", "motion": "stretches O–H"}, {"frequency_cm-1": 3603, "symmetry": "B3 (∥ a)", "relative_intensity": 15, "raman_active": true, "kinetic_energy": "H 94%", "motion": "stretches O–H"}]}, "structure": {"cell": {"a": 5.055, "b": 5.12, "c": 7.238}, "sites": [["Al", "4a", 0.2477, -0.0002, 0.4995], ["O", "4a", 0.07, 0.3163, 0.4373], ["O", "4a", 0.0826, 0.3194, 0.0569], ["O", "4a", 0.1352, 0.0357, 0.75], ["H", "4a", 0.0362, 0.1987, 0.7531], ["H", "4a", 0.0779, 0.3294, 0.3017], ["H", "4a", 0.2112, 0.4556, 0.0222]], "relaxed_in": "r²SCAN", "starting_structure": "a calculated one from the Materials Project"}, "ground_state": {"method": "r²SCAN", "program": "dft", "energy_above_hull_meV_per_atom": 0, "magnetic_order": "none"}, "notes_on_the_results": {"notes": ["The Born charges, as means over directions and each element's atoms, are 2.96 for Al, −1.59 for O and 0.60 for H. A line's dipole needn't follow from the mean Born charges, since their principal values run from −1.85 to −1.28 for O and from 0.32 to 1.17 for H."]}, "run_times": {"this_property": ["r²SCAN DFPT Γ-point phonons, permittivity and Born charges with their ground state (28 atoms, 72 k-points, further k-points of its own for the field's response): 46 s on 16 vCPUs (AMD EPYC)."]}}